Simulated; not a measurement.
{"formula": "Cs2Pb2UTe6", "space_group": "C2/m", "property": "magnetic ground state among collinear orders", "method": {"name": "r²SCAN+rVV10", "program": "dft", "known_error": "On compounds of Ce, Yb and the actinides in our tests, it told rightly whether a magnet has a net moment or is an antiferromagnet in 29 of 41, and gave moments to 30 of 43 that have no magnetic order. Its competing phases and elements may have used any of our builds. Put on one zero, their energies agreed within 0.13 meV per atom in nine of ten, but about one magnetic run in fifty ended in another state."}, "notes": ["The values leave out spin–orbit coupling.", "Without spin–orbit coupling, the gap in r²SCAN+rVV10 of a compound of Pb, Bi or Po can be far wider than the real one, as it is in PbTe and Bi₂Te₃.", "With spin–orbit coupling a gap in r²SCAN+rVV10 is usually too narrow, so it needn't be nearer the real one than the gap without."], "values": {"magnetic_order": "none", "kind_of_order_is_decided_in_this_method": true, "net_moment_μB_per_formula_unit": 0.0}, "structure": {"cell": {"a": 7.853, "b": 13.614, "c": 9.345, "beta": 108.07}, "sites": [["Cs", "4g", 0, 0.1754, 0], ["Pb", "4h", 0, 0.329, 0.5], ["U", "2c", 0, 0, 0.5], ["Te", "4i", 0.237, 0, 0.312], ["Te", "8j", 0.2259, 0.1502, 0.6941]], "relaxed_in": "r²SCAN+rVV10", "starting_structure": "a calculated one from the Alexandria database"}, "ground_state": {"method": "r²SCAN+rVV10", "program": "dft", "energy_above_hull_meV_per_atom": 97}, "notes_on_the_results": {"notes": ["No moments survive from a start with parallel spins."]}}